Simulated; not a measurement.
{"formula": "Pa(BH4)3", "space_group": "Fm-3c", "property": "relaxed structure and formation energy", "method": {"name": "r²SCAN", "program": "dft", "known_error": "On compounds of Pa to Cm in our tests, with or without rVV10, it missed over 50 measured formation enthalpies by 0.07 to 0.08 eV per atom and 147 volumes by 2.2% on average. Its competing phases and elements may have used any of our builds. Put on one zero, their energies agreed within 0.13 meV per atom in nine of ten, but about one magnetic run in fifty ended in another state."}, "notes": ["A learned potential took the relaxation's first steps, and DFT finished it. No distortion of lower symmetry was looked for, except any that an order of spins or orbitals brings, so the crystal may be unstable against one.", "The values with spin–orbit coupling rest on a further run, with no atom moved and the spins started along c. All the others leave it out. With Pa to Cm we haven't tested the coupling's effect on the formation energy against measurement, and it can differ much between functionals and between programs.", "The hull is built from a list of measured and predicted phases of these elements, in the same method. Most of those were relaxed by a learned potential and then loosely by DFT, which in a few left the potential's cell as it was.", "In our tests the cohesive energies of Th to Cm missed by up to 1 eV per atom.", "The formation energy leaves out zero-point energy, which matters with so much hydrogen.", "Through its 12 H, Pa shares edges with 6 B. Through its 4 H, B shares edges with 2 Pa.", "Our list of phases has no other structure of this formula, so none was compared.", "Few compounds of Pa have been made, so a missing competing phase is likelier than usual.", "A partly filled 5f shell has several states in r²SCAN, and a calculation can end in one that is up to 0.1 eV per atom above the lowest, with another gap and another ranking of the magnetic orders.", "The moments on protactinium are the spins alone, without the orbital moment, which opposes the spin and is usually as large or larger. The real moments on protactinium, and their order, may be quite different, or they may vanish.", "Protactinium has no stable isotope, so this crystal is radioactive.", "Its two gaps alone don't show whether spin–orbit coupling has inverted the bands.", "With spin–orbit coupling a gap in r²SCAN is usually too narrow, unless the bands are inverted, so it needn't be nearer the real one than the gap without.", "r²SCAN can choose the wrong magnetic order, or give one to a crystal that really has none."], "caution": "Some of these results are doubtful; see the notes after them.", "structure": {"cell": {"a": 11.427}, "sites": [["Pa", "8b", 0, 0, 0], ["B", "24c", 0.25, 0, 0], ["H", "96i", 0, 0.0894, 0.19]], "relaxed_in": "r²SCAN", "before_relaxation": {"source": "a calculated one from the Alexandria database", "space_group": "Fm-3c", "cell": {"a": 11.257}, "sites": [["Pa", "8b", 0, 0, 0], ["B", "24c", 0.25, 0, 0], ["H", "96i", 0, 0.0915, 0.1887]]}}, "values": {"formation_energy_eV_per_atom": -0.201, "energy_above_hull_meV_per_atom": 26, "cohesive_energy_eV_per_atom": 3.51, "band_gap_eV": 0.32, "gap_is_direct": false, "least_direct_gap_eV": 0.34, "density_g_per_cm3": 2.45, "volume_Å3_per_atom": 11.66, "magnetic_order": "ferromagnetic", "kind_of_order_is_decided_in_this_method": false, "net_moment_μB_per_formula_unit": 2.0, "formation_energy_with_spin_orbit_eV_per_atom": -0.193, "band_gap_with_spin_orbit_eV": 0.13, "dimensions_of_bonding": 3, "is_polar": false, "nearest_neighbours_Å": {"B–H": 1.23, "Pa–H": 2.4}, "neighbours": {"Pa": "12 H at 2.40 Å [distorted PaH₁₂ icosahedron]", "B": "4 H at 1.23 Å", "H": "1 B at 1.23 Å and 1 Pa at 2.40 Å"}, "lowest_mixture_of_other_formulas": [{"formula": "Pa(BH4)4", "space_group": "Cmcm", "share_of_atoms": 0.907, "formation_energy_eV_per_atom": -0.204, "structure_is_by_analogy": true}, {"formula": "Pa4H15", "space_group": "I-43d", "share_of_atoms": 0.074, "formation_energy_eV_per_atom": -0.402, "structure_is_by_analogy": true}, {"formula": "PaB4", "space_group": "P4/mbm", "share_of_atoms": 0.018, "formation_energy_eV_per_atom": -0.643, "structure_is_by_analogy": true}], "energy_above_that_mixture_meV_per_atom": 26}, "notes_on_the_results": {"notes": ["Opposed spins lay about as low or lower in the rougher runs, and that order may not have been relaxed in the structure by which parallel spins then gained, so the kind of order isn't decided.", "The formation energy is relative to tetragonal Pa, α-rhombohedral B and H₂ molecules.", "A distortion to a lower symmetry shifts atoms by up to 0.02 Å, which is averaged out in the structure that is given.", "The band gap is indirect, from X to Γ. Both edges of the gap belong to the majority spin. The least direct gap within one spin lies at Γ. r²SCAN puts the filled 5f levels of protactinium too high and the empty ones too low, so the real gap may be much wider than r²SCAN's."]}, "run_times": {"relaxation_and_ground_state": ["The learned potential PET-MAD, first guess at the structure, which DFT may not use (32 atoms): 11 s on 4 vCPUs (AMD EPYC).", "r²SCAN single point (32 atoms, 3×3×3 k-mesh, spin-polarised): 18 s on 4 vCPUs (Intel Xeon).", "r²SCAN single point, 5 runs (spin-polarised): from 8 s (32 atoms, 5×5×5 k-mesh, light settings) to 37 s (64 atoms, 64 k-points, light settings) on 16 vCPUs (Intel Xeon), summing to 78 s.", "r²SCAN relaxation (32 atoms, 5×5×5 k-mesh, spin-polarised, 6 steps): 34 s on 16 vCPUs (Intel Xeon).", "r²SCAN single point (32 atoms, 5×5×5 k-mesh, light settings): 9 s on 4 vCPUs (Intel Xeon).", "r²SCAN single point, 8 runs (spin-polarised): from 13 s (32 atoms, 5×5×5 k-mesh) to 27 s (64 atoms, 64 k-points, light settings) on 16 vCPUs (Intel Xeon), summing to 2.7 min.", "r²SCAN relaxation (64 atoms, 36 k-points, spin-polarised, 5 steps): 27 s on 16 vCPUs (Intel Xeon).", "r²SCAN single point with band energies, 3 runs (32 atoms, spin-polarised): from 6 s (3×3×3 k-mesh, bands at 11 k-points) to 18 s (5×5×5 k-mesh, bands at 60 k-points) on 16 vCPUs (Intel Xeon), summing to 40 s.", "r²SCAN+SOC single point with band energies, 2 runs (32 atoms, 3×3×3 k-mesh): 11 s (bands at 11 k-points) and 21 s (with a search for the band edges over many further k-points) on 16 vCPUs (Intel Xeon).", "Together these used 1.7 vCPU-hours."]}}